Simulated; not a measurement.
{"formula": "Ta6Fe7", "space_group": "R-3m", "property": "electric field gradients and quadrupole couplings", "method": {"name": "r²SCAN", "program": "dft", "known_error": "In our tests on 74 crystals, none a known magnet or with a U, 83 quadrupole couplings lay typically 10% from the measured ones, but small ones can be far off, and in four salts with nearly degenerate d orbitals Fe's Mössbauer splittings were mostly 1.6 to 3 times too large."}, "notes": ["Spin–orbit coupling is left out, which can move the gradients at and beside Ta. In our tests it moved some heavy elements' by next to nothing, and Bi's in Bi₂Se₃ by over half.", "The gradients are those of the magnetic state, whose order, uneven filling of the orbitals or slight distortion can give a site a gradient or an asymmetry that the structure's symmetry forbids. An NQR line leaves out the hyperfine field of that order, which would split it.", "The remaining notes are on the crystal's structure and ground state.", "r²SCAN can give a metal moments that are too large, or that the real one lacks, and can choose the wrong order."], "caution": "Some of these results are doubtful; see the notes after them.", "values": {"sites": null}, "structure": {"cell": {"a": 4.891, "c": 26.875}, "sites": [["Ta", "6c", 0, 0, 0.1678], ["Ta", "6c", 0, 0, 0.3482], ["Ta", "6c", 0, 0, 0.452], ["Fe", "3a", 0, 0, 0], ["Fe", "18h", 0.1674, 0.8326, 0.9254]], "relaxed_in": "r²SCAN", "starting_structure": "a calculated one from the Materials Project"}, "ground_state": {"method": "r²SCAN", "program": "dft", "energy_above_hull_meV_per_atom": 0, "magnetic_order": "antiferromagnetic"}, "notes_on_the_results": {"notes": ["The gradients are for atoms at rest. Vzz is the tensor's principal value of largest size, in 10²¹ V/m², and η its asymmetry. C_Q is the size of eQVzz/h, for ¹⁸¹Ta, which has spin 7/2 and Q = +3170 mb (Stone, IAEA, INDC(NDS)-0833, 2021). A site's number counts its element's sites in the structure's order. None is given as a value, since a gradient at Ta didn't settle.", "At Ta1, Vzz = −11.3 along c and η = 0, so ¹⁸¹Ta has C_Q = 865 MHz and its highest NQR line at 185 MHz.", "The gradient at Ta2 didn't settle, since its Vzz of about +0.23 changes by 0.08 on a coarser mesh of k-points.", "At Ta3, Vzz = +12.1 along c (towards a neighbouring Ta) and η = 0, so ¹⁸¹Ta has C_Q = 927 MHz and its highest NQR line at 199 MHz.", "By Löwdin's projections, Ta1's d orbitals hold 4.16 electrons, and dxy + dx²−y² − (dxz + dyz)/2 − dz² is +0.01, with z along the axis of Vzz; Ta3's d orbitals hold 4.22 electrons, and dxy + dx²−y² − (dxz + dyz)/2 − dz² is −0.31, with z along the axis of Vzz. These counts move charge from anions to cations, so they compare only between sites with like neighbours, and to about 0.03 electron. A positive imbalance makes Vzz more positive, but uneven p orbitals, which aren't counted, often outweigh it.", "Vzz at other sites: Fe1 −4.22, Fe2 −2.44.", "At another element's site that isn't called unsure, a coarser mesh of k-points may change the gradient by up to a quarter, or by 0.04 × 10²¹ V/m² where it is small."]}, "run_times": {"this_property": ["r²SCAN single point with electric field gradients, 2 runs (26 atoms, spin-polarised): 59 s (169 k-points) and 82 s (289 k-points) on 16 vCPUs (AMD EPYC).", "r²SCAN single point (26 atoms, 256 k-points, spin-polarised): 82 s on 16 vCPUs (AMD EPYC).", "Together these used 59 vCPU-minutes."]}}